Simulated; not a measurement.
{"formula": "CaEu(CN2)Cl2", "space_group": "Cm", "property": "orbital make-up of the electronic states", "method": {"name": "r²SCAN, with Löwdin's projections of the states", "program": "our DFT code", "known_error": "In our tests on 61 crystals, our DFT code and VASP agreed within 0.05 eV on a centre and 1 point on a share nine times in ten, but another choice of orbitals often changes a share by 10 to 60% of itself, and typically moves a centre by 0.1 eV, or by 0.3 for an early metal's d and 0.7 for a metal's p."}, "notes": ["Our DFT code projects the states on free atoms' orbitals, made orthogonal by Löwdin's method, and our own script averages over energy, so counts and shares are approximate.", "A shell's centre is the mean energy of the middle 80% of its filled states, over all its element's atoms, and its marks are the means around their 10% and 90% points. Its count includes its share of the bonds, so a formally empty shell has one too.", "What a shell has below the lowest energy that is counted, as in the 2s bands of N, O and F, is left out, so its count can be short.", "Energies are from the valence-band top, and states are counted down to −12 eV. A shell may have gaps between its marks, so its centre is a mean and needn't be a level. Weight in a distant band can pull a mark far out, and the centre too.", "The shares of the highest filled and the lowest empty state are means over any states that are degenerate with them. Those within 0.3 eV can differ, since a flatter band nearby can outweigh that state.", "The rest of the states lies in shells that aren't named, such as most elements' outer s, or in no orbital, as between the atoms. Most metals' empty p shells aren't projected on, so their neighbours' counts and shares take in part of that weight.", "The empty d shell of Ca is projected on for the shares, and not for the counts.", "The d shells of Ca and Eu are wide enough to take in part of the neighbours' states, so their weight in the filled states can be too high.", "These states are calculated without spin–orbit coupling, which would split Eu 4f.", "The remaining notes are on the crystal's structure and ground state.", "r²SCAN can make the volume of a compound of divalent Eu 5% too small.", "r²SCAN puts europium's filled 4f states too high, so the real gap may be much wider than r²SCAN's.", "r²SCAN can choose the wrong magnetic order, or give one to a crystal that really has none."], "caution": "The crystal's structure or ground state is in some doubt; see the notes after the results.", "values": {"filled_shells": {"Eu 5d": {"electrons_per_atom": 0.9, "centre_eV": -6.25, "lower_mark_eV": -8.4, "upper_mark_eV": -3.7}, "Eu 4f": {"electrons_per_atom": 7.0, "centre_eV": -0.11, "lower_mark_eV": -0.2, "upper_mark_eV": 0.0}, "C 2p": {"electrons_per_atom": 1.9, "centre_eV": -7.77, "lower_mark_eV": -8.0, "upper_mark_eV": -6.8}, "N 2p": {"electrons_per_atom": 4.0, "centre_eV": -5.96, "lower_mark_eV": -8.5, "upper_mark_eV": -3.7}, "Cl 3p": {"electrons_per_atom": 5.6, "centre_eV": -5.75, "lower_mark_eV": -6.6, "upper_mark_eV": -5.2}}, "shares_within_0.3_eV_of_the_valence_band_top_percent": {"Eu 4f": 98}, "shares_within_0.3_eV_of_the_conduction_band_bottom_percent": {"Eu 5d": 57, "Ca 3d": 18, "C 2p": 9, "N 2p": 4, "Cl 3p": 2, "Eu 4f": 1, "the rest": 9}, "shares_of_the_highest_filled_state_percent": {"Eu 4f": 96, "N 2p": 1, "Cl 3p": 1}, "shares_of_the_lowest_empty_state_percent": {"Eu 5d": 57, "Ca 3d": 24, "N 2p": 3, "Cl 3p": 2, "C 2p": 1, "Eu 4f": 1, "the rest": 12}, "other_spins_edge_below_the_valence_band_top_eV": 3.51, "other_spins_edge_above_the_conduction_band_bottom_eV": 0.31, "top_and_bottom_have_opposite_spins": false}, "structure": {"cell": {"a": 9.488, "b": 4.083, "c": 7.085, "beta": 98.25}, "sites": [["Ca", "2a", 0, 0, 0], ["Eu", "2a", 0.3684, 0, 0.5429], ["C", "2a", 0.6865, 0, 0.7836], ["N", "2a", 0.5693, 0, 0.8384], ["N", "2a", 0.8038, 0, 0.7294], ["Cl", "2a", 0.059, 0, 0.4143], ["Cl", "2a", 0.3149, 0, 0.1194]], "relaxed_in": "r²SCAN", "starting_structure": "a calculated one from the Open Quantum Materials Database"}, "ground_state": {"method": "r²SCAN", "program": "our DFT code", "energy_above_hull_meV_per_atom": 6, "magnetic_order": "ferromagnetic", "kind_of_order_is_decided_in_this_method": false}, "notes_on_the_results": {"notes": ["The remaining notes are on the crystal's structure and ground state.", "The magnetic order is undecided, since the lowest states are too close to rank with confidence.", "The gap depends on the order: in r²SCAN and on the same k-points, another state, with opposed spins and no net moment, has a gap that is 0.09 eV wider."]}, "run_times": {"this_property": ["Our DFT code, r²SCAN single point with density of states, 2 runs (7 atoms, 196 k-points, 1,800-point k-mesh for the density of states, spin-polarised): 53 to 61 s each on 16 vCPUs.", "Of these, the runs added for the analysis of the shells (methods run: r²SCAN) used 16 vCPU-minutes.", "Of these, the runs added for the analysis of the band edges (methods run: r²SCAN) used 14 vCPU-minutes.", "A calculation may also rest on runs that weren't added for it."]}}